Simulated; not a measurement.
{"formula": "LiNb13O33", "space_group": "C2/m", "property": "infrared spectrum", "method": {"name": "r²SCAN, from the harmonic vibrations at Γ and the Born charges", "program": "dft", "known_error": "In our tests of r²SCAN on 200 measured infrared and Raman lines of 41 crystals, half of the frequencies were within 1.6% and nine in ten within 7%, soft ones worst, but no intensity was compared with a measurement."}, "notes": ["By symmetry, the optical modes are 44Ag + 22Bg, seen in Raman spectra alone; and 24Au + 48Bu, seen in infrared spectra alone.", "Only a few kinds of bond are examined in naming a mode's motion, so it may also stretch others.", "The lines are at their harmonic, transverse frequencies, and a negative one is imaginary. Stability away from Γ wasn't calculated. Intensities are areas, averaged over directions and for a mole of the formula as it's written. A relative one has the largest as 100, and is null where symmetry forbids the line. Brackets give the direction of the field that is absorbed. Only the main shares of the kinetic energy are given.", "The remaining notes are on the crystal's structure and ground state.", "The gap in r²SCAN is typically 20 to 30% too narrow, by our tests."], "caution": "Some of these results are doubtful; see the notes after them.", "values": {"infrared_active_lines": 72, "strongest_line_cm-1": null, "as_calculated_for_the_unstable_structure": {"strongest_line_cm-1": 498, "its_intensity_km_per_mol": 11702, "total_intensity_km_per_mol": 104666, "highest_polar_longitudinal_frequency_cm-1": 1011, "lines": [{"frequency_cm-1": -244, "symmetry": "Au (∥ b)", "relative_intensity": 6, "raman_active": false, "kinetic_energy": "Li 93%"}, {"frequency_cm-1": -133, "symmetry": "Au (∥ b)", "relative_intensity": 26, "raman_active": false, "kinetic_energy": "Nb 82%, O 18%", "motion": "stretches Nb–O"}, {"frequency_cm-1": -122, "symmetry": "Bu (⊥ b)", "relative_intensity": 11, "raman_active": false, "kinetic_energy": "Li 85%"}, {"frequency_cm-1": -61, "symmetry": "Au (∥ b)", "relative_intensity": 21, "raman_active": false, "kinetic_energy": "Nb 94%"}, {"frequency_cm-1": -60, "symmetry": "Bg", "relative_intensity": null, "raman_active": true, "kinetic_energy": "Nb 97%"}, {"frequency_cm-1": 56, "symmetry": "Ag", "relative_intensity": null, "raman_active": true, "kinetic_energy": "Nb 86%"}, {"frequency_cm-1": 60, "symmetry": "Bg", "relative_intensity": null, "raman_active": true, "kinetic_energy": "Nb 77%, O 23%"}, {"frequency_cm-1": 61, "symmetry": "Au (∥ b)", "relative_intensity": 0, "raman_active": false, "kinetic_energy": "Nb 78%, O 22%"}, {"frequency_cm-1": 63, "symmetry": "Bu (⊥ b)", "relative_intensity": 7, "raman_active": false, "kinetic_energy": "O 81%, Nb 18%"}, {"frequency_cm-1": 74, "symmetry": "Bg", "relative_intensity": null, "raman_active": true, "kinetic_energy": "Nb 78%, O 22%"}, {"frequency_cm-1": 83, "symmetry": "Bu (⊥ b)", "relative_intensity": 4, "raman_active": false, "kinetic_energy": "Nb 62%, O 36%"}, {"frequency_cm-1": 87, "symmetry": "Bu (⊥ b)", "relative_intensity": 9, "raman_active": false, "kinetic_energy": "Nb 81%, O 18%"}, {"frequency_cm-1": 87, "symmetry": "Ag", "relative_intensity": null, "raman_active": true, "kinetic_energy": "O 82%, Nb 18%"}, {"frequency_cm-1": 89, "symmetry": "Bg", "relative_intensity": null, "raman_active": true, "kinetic_energy": "Nb 76%, O 24%"}, {"frequency_cm-1": 97, "symmetry": "Ag", "relative_intensity": null, "raman_active": true, "kinetic_energy": "Nb 61%, O 39%"}, {"frequency_cm-1": 98, "symmetry": "Au (∥ b)", "relative_intensity": 4, "raman_active": false, "kinetic_energy": "O 68%, Nb 32%"}, {"frequency_cm-1": 104, "symmetry": "Au (∥ b)", "relative_intensity": 0, "raman_active": false, "kinetic_energy": "Nb 84%, O 16%"}, {"frequency_cm-1": 106, "symmetry": "Bu (⊥ b)", "relative_intensity": 15, "raman_active": false, "kinetic_energy": "Nb 63%, O 35%"}, {"frequency_cm-1": 115, "symmetry": "Ag", "relative_intensity": null, "raman_active": true, "kinetic_energy": "Nb 70%, O 30%"}, {"frequency_cm-1": 115, "symmetry": "Au (∥ b)", "relative_intensity": 0, "raman_active": false, "kinetic_energy": "Nb 72%, O 27%"}, {"frequency_cm-1": 122, "symmetry": "Bu (⊥ b)", "relative_intensity": 12, "raman_active": false, "kinetic_energy": "O 83%, Nb 17%"}, {"frequency_cm-1": 126, "symmetry": "Bg", "relative_intensity": null, "raman_active": true, "kinetic_energy": "Nb 90%"}, {"frequency_cm-1": 130, "symmetry": "Ag", "relative_intensity": null, "raman_active": true, "kinetic_energy": "Nb 50%, O 50%"}, {"frequency_cm-1": 134, "symmetry": "Bu (⊥ b)", "relative_intensity": 0, "raman_active": false, "kinetic_energy": "O 68%, Nb 31%"}, {"frequency_cm-1": 137, "symmetry": "Bu (⊥ b)", "relative_intensity": 4, "raman_active": false, "kinetic_energy": "Nb 68%, O 32%"}, {"frequency_cm-1": 147, "symmetry": "Bg", "relative_intensity": null, "raman_active": true, "kinetic_energy": "Nb 83%, O 17%"}, {"frequency_cm-1": 149, "symmetry": "Au (∥ b)", "relative_intensity": 16, "raman_active": false, "kinetic_energy": "Nb 75%, O 25%"}, {"frequency_cm-1": 152, "symmetry": "Bu (⊥ b)", "relative_intensity": 8, "raman_active": false, "kinetic_energy": "O 73%, Nb 20%"}, {"frequency_cm-1": 155, "symmetry": "Ag", "relative_intensity": null, "raman_active": true, "kinetic_energy": "Nb 60%, O 40%"}, {"frequency_cm-1": 159, "symmetry": "Ag", "relative_intensity": null, "raman_active": true, "kinetic_energy": "O 67%, Nb 33%"}, {"frequency_cm-1": 167, "symmetry": "Bg", "relative_intensity": null, "raman_active": true, "kinetic_energy": "O 62%, Nb 38%"}, {"frequency_cm-1": 170, "symmetry": "Bu (⊥ b)", "relative_intensity": 13, "raman_active": false, "kinetic_energy": "O 82%, Nb 17%"}, {"frequency_cm-1": 178, "symmetry": "Bg", "relative_intensity": null, "raman_active": true, "kinetic_energy": "O 92%"}, {"frequency_cm-1": 179, "symmetry": "Au (∥ b)", "relative_intensity": 0, "raman_active": false, "kinetic_energy": "O 64%, Nb 35%"}, {"frequency_cm-1": 183, "symmetry": "Bu (⊥ b)", "relative_intensity": 4, "raman_active": false, "kinetic_energy": "O 46%, Nb 43%"}, {"frequency_cm-1": 184, "symmetry": "Ag", "relative_intensity": null, "raman_active": true, "kinetic_energy": "Nb 56%, O 44%"}, {"frequency_cm-1": 187, "symmetry": "Bu (⊥ b)", "relative_intensity": 3, "raman_active": false, "kinetic_energy": "Li 65%, O 22%"}, {"frequency_cm-1": 189, "symmetry": "Ag", "relative_intensity": null, "raman_active": true, "kinetic_energy": "O 64%, Nb 36%"}, {"frequency_cm-1": 192, "symmetry": "Bu (⊥ b)", "relative_intensity": 2, "raman_active": false, "kinetic_energy": "O 76%, Nb 24%"}, {"frequency_cm-1": 194, "symmetry": "Au (∥ b)", "relative_intensity": 55, "raman_active": false, "kinetic_energy": "O 81%, Nb 19%"}, {"frequency_cm-1": 205, "symmetry": "Au (∥ b)", "relative_intensity": 11, "raman_active": false, "kinetic_energy": "O 89%"}, {"frequency_cm-1": 205, "symmetry": "Ag", "relative_intensity": null, "raman_active": true, "kinetic_energy": "O 73%, Nb 27%"}, {"frequency_cm-1": 209, "symmetry": "Ag", "relative_intensity": null, "raman_active": true, "kinetic_energy": "O 70%, Nb 30%"}, {"frequency_cm-1": 214, "symmetry": "Bu (⊥ b)", "relative_intensity": 44, "raman_active": false, "kinetic_energy": "O 67%, Nb 33%"}, {"frequency_cm-1": 220, "symmetry": "Bg", "relative_intensity": null, "raman_active": true, "kinetic_energy": "O 98%"}, {"frequency_cm-1": 227, "symmetry": "Bu (⊥ b)", "relative_intensity": 4, "raman_active": false, "kinetic_energy": "O 63%, Nb 37%"}, {"frequency_cm-1": 227, "symmetry": "Ag", "relative_intensity": null, "raman_active": true, "kinetic_energy": "Nb 61%, O 39%"}, {"frequency_cm-1": 228, "symmetry": "Bu (⊥ b)", "relative_intensity": 6, "raman_active": false, "kinetic_energy": "O 51%, Nb 46%"}, {"frequency_cm-1": 236, "symmetry": "Ag", "relative_intensity": null, "raman_active": true, "kinetic_energy": "O 56%, Nb 44%"}, {"frequency_cm-1": 236, "symmetry": "Au (∥ b)", "relative_intensity": 9, "raman_active": false, "kinetic_energy": "O 91%"}, {"frequency_cm-1": 239, "symmetry": "Bu (⊥ b)", "relative_intensity": 26, "raman_active": false, "kinetic_energy": "O 67%, Nb 31%"}, {"frequency_cm-1": 242, "symmetry": "Bg", "relative_intensity": null, "raman_active": true, "kinetic_energy": "O 95%"}, {"frequency_cm-1": 243, "symmetry": "Ag", "relative_intensity": null, "raman_active": true, "kinetic_energy": "O 68%, Nb 32%"}, {"frequency_cm-1": 246, "symmetry": "Au (∥ b)", "relative_intensity": 0, "raman_active": false, "kinetic_energy": "O 97%"}, {"frequency_cm-1": 248, "symmetry": "Bg", "relative_intensity": null, "raman_active": true, "kinetic_energy": "O 92%"}, {"frequency_cm-1": 249, "symmetry": "Bu (⊥ b)", "relative_intensity": 8, "raman_active": false, "kinetic_energy": "O 59%, Nb 40%"}, {"frequency_cm-1": 256, "symmetry": "Bg", "relative_intensity": null, "raman_active": true, "kinetic_energy": "O 91%"}, {"frequency_cm-1": 257, "symmetry": "Au (∥ b)", "relative_intensity": 2, "raman_active": false, "kinetic_energy": "O 95%"}, {"frequency_cm-1": 260, "symmetry": "Bg", "relative_intensity": null, "raman_active": true, "kinetic_energy": "O 94%"}, {"frequency_cm-1": 262, "symmetry": "Au (∥ b)", "relative_intensity": 1, "raman_active": false, "kinetic_energy": "O 91%"}, {"frequency_cm-1": 263, "symmetry": "Ag", "relative_intensity": null, "raman_active": true, "kinetic_energy": "O 56%, Nb 44%"}, {"frequency_cm-1": 265, "symmetry": "Au (∥ b)", "relative_intensity": 0, "raman_active": false, "kinetic_energy": "O 93%"}, {"frequency_cm-1": 265, "symmetry": "Ag", "relative_intensity": null, "raman_active": true, "kinetic_energy": "O 85%, Nb 15%"}, {"frequency_cm-1": 267, "symmetry": "Bu (⊥ b)", "relative_intensity": 2, "raman_active": false, "kinetic_energy": "O 56%, Nb 43%"}, {"frequency_cm-1": 267, "symmetry": "Ag", "relative_intensity": null, "raman_active": true, "kinetic_energy": "O 74%, Nb 26%"}, {"frequency_cm-1": 270, "symmetry": "Bu (⊥ b)", "relative_intensity": 3, "raman_active": false, "kinetic_energy": "O 87%"}, {"frequency_cm-1": 271, "symmetry": "Bg", "relative_intensity": null, "raman_active": true, "kinetic_energy": "O 98%"}, {"frequency_cm-1": 275, "symmetry": "Ag", "relative_intensity": null, "raman_active": true, "kinetic_energy": "O 71%, Nb 29%"}, {"frequency_cm-1": 275, "symmetry": "Bu (⊥ b)", "relative_intensity": 0, "raman_active": false, "kinetic_energy": "O 81%, Nb 19%"}, {"frequency_cm-1": 278, "symmetry": "Bg", "relative_intensity": null, "raman_active": true, "kinetic_energy": "O 98%"}, {"frequency_cm-1": 284, "symmetry": "Bu (⊥ b)", "relative_intensity": 5, "raman_active": false, "kinetic_energy": "Nb 52%, O 48%"}, {"frequency_cm-1": 286, "symmetry": "Bu (⊥ b)", "relative_intensity": 2, "raman_active": false, "kinetic_energy": "O 84%, Nb 15%"}, {"frequency_cm-1": 286, "symmetry": "Ag", "relative_intensity": null, "raman_active": true, "kinetic_energy": "O 73%, Nb 27%"}, {"frequency_cm-1": 289, "symmetry": "Au (∥ b)", "relative_intensity": 0, "raman_active": false, "kinetic_energy": "O 97%"}, {"frequency_cm-1": 293, "symmetry": "Bg", "relative_intensity": null, "raman_active": true, "kinetic_energy": "O 98%"}, {"frequency_cm-1": 293, "symmetry": "Ag", "relative_intensity": null, "raman_active": true, "kinetic_energy": "O 67%, Nb 33%"}, {"frequency_cm-1": 300, "symmetry": "Bu (⊥ b)", "relative_intensity": 3, "raman_active": false, "kinetic_energy": "O 63%, Nb 36%"}, {"frequency_cm-1": 301, "symmetry": "Ag", "relative_intensity": null, "raman_active": true, "kinetic_energy": "O 62%, Nb 38%"}, {"frequency_cm-1": 305, "symmetry": "Ag", "relative_intensity": null, "raman_active": true, "kinetic_energy": "O 77%, Nb 23%"}, {"frequency_cm-1": 311, "symmetry": "Bu (⊥ b)", "relative_intensity": 0, "raman_active": false, "kinetic_energy": "O 77%, Nb 23%"}, {"frequency_cm-1": 316, "symmetry": "Bu (⊥ b)", "relative_intensity": 0, "raman_active": false, "kinetic_energy": "O 73%, Nb 27%"}, {"frequency_cm-1": 319, "symmetry": "Bu (⊥ b)", "relative_intensity": 10, "raman_active": false, "kinetic_energy": "O 58%, Nb 41%"}, {"frequency_cm-1": 326, "symmetry": "Ag", "relative_intensity": null, "raman_active": true, "kinetic_energy": "O 81%, Nb 19%"}, {"frequency_cm-1": 336, "symmetry": "Ag", "relative_intensity": null, "raman_active": true, "kinetic_energy": "O 94%"}, {"frequency_cm-1": 339, "symmetry": "Bu (⊥ b)", "relative_intensity": 0, "raman_active": false, "kinetic_energy": "O 74%, Nb 26%"}, {"frequency_cm-1": 348, "symmetry": "Bu (⊥ b)", "relative_intensity": 2, "raman_active": false, "kinetic_energy": "O 87%"}, {"frequency_cm-1": 350, "symmetry": "Ag", "relative_intensity": null, "raman_active": true, "kinetic_energy": "O 79%, Nb 21%"}, {"frequency_cm-1": 354, "symmetry": "Ag", "relative_intensity": null, "raman_active": true, "kinetic_energy": "O 76%, Nb 24%"}, {"frequency_cm-1": 355, "symmetry": "Bu (⊥ b)", "relative_intensity": 6, "raman_active": false, "kinetic_energy": "O 72%, Nb 27%"}, {"frequency_cm-1": 375, "symmetry": "Ag", "relative_intensity": null, "raman_active": true, "kinetic_energy": "O 95%"}, {"frequency_cm-1": 379, "symmetry": "Bu (⊥ b)", "relative_intensity": 0, "raman_active": false, "kinetic_energy": "O 86%"}, {"frequency_cm-1": 395, "symmetry": "Ag", "relative_intensity": null, "raman_active": true, "kinetic_energy": "O 81%, Nb 19%"}, {"frequency_cm-1": 404, "symmetry": "Bu (⊥ b)", "relative_intensity": 1, "raman_active": false, "kinetic_energy": "O 68%, Nb 30%"}, {"frequency_cm-1": 415, "symmetry": "Ag", "relative_intensity": null, "raman_active": true, "kinetic_energy": "O 92%"}, {"frequency_cm-1": 422, "symmetry": "Bu (⊥ b)", "relative_intensity": 3, "raman_active": false, "kinetic_energy": "O 67%, Nb 33%"}, {"frequency_cm-1": 438, "symmetry": "Bu (⊥ b)", "relative_intensity": 6, "raman_active": false, "kinetic_energy": "O 82%, Nb 16%"}, {"frequency_cm-1": 441, "symmetry": "Ag", "relative_intensity": null, "raman_active": true, "kinetic_energy": "O 82%, Nb 18%"}, {"frequency_cm-1": 445, "symmetry": "Au (∥ b)", "relative_intensity": 8, "raman_active": false, "kinetic_energy": "O 100%", "motion": "stretches Nb–O"}, {"frequency_cm-1": 453, "symmetry": "Bg", "relative_intensity": null, "raman_active": true, "kinetic_energy": "O 100%", "motion": "stretches Nb–O"}, {"frequency_cm-1": 459, "symmetry": "Ag", "relative_intensity": null, "raman_active": true, "kinetic_energy": "O 65%, Nb 35%"}, {"frequency_cm-1": 461, "symmetry": "Bg", "relative_intensity": null, "raman_active": true, "kinetic_energy": "O 95%", "motion": "stretches Nb–O"}, {"frequency_cm-1": 462, "symmetry": "Bu (⊥ b)", "relative_intensity": 0, "raman_active": false, "kinetic_energy": "O 65%, Nb 32%"}, {"frequency_cm-1": 468, "symmetry": "Bu (⊥ b)", "relative_intensity": 0, "raman_active": false, "kinetic_energy": "O 88%"}, {"frequency_cm-1": 470, "symmetry": "Au (∥ b)", "relative_intensity": 32, "raman_active": false, "kinetic_energy": "O 100%", "motion": "stretches Nb–O"}, {"frequency_cm-1": 476, "symmetry": "Au (∥ b)", "relative_intensity": 45, "raman_active": false, "kinetic_energy": "O 96%", "motion": "stretches Nb–O"}, {"frequency_cm-1": 478, "symmetry": "Ag", "relative_intensity": null, "raman_active": true, "kinetic_energy": "O 90%"}, {"frequency_cm-1": 487, "symmetry": "Ag", "relative_intensity": null, "raman_active": true, "kinetic_energy": "O 81%, Nb 19%"}, {"frequency_cm-1": 489, "symmetry": "Bu (⊥ b)", "relative_intensity": 7, "raman_active": false, "kinetic_energy": "O 82%, Nb 16%"}, {"frequency_cm-1": 496, "symmetry": "Bg", "relative_intensity": null, "raman_active": true, "kinetic_energy": "O 93%", "motion": "stretches Nb–O"}, {"frequency_cm-1": 498, "symmetry": "Au (∥ b)", "relative_intensity": 100, "raman_active": false, "kinetic_energy": "O 93%", "motion": "stretches Nb–O"}, {"frequency_cm-1": 500, "symmetry": "Bu (⊥ b)", "relative_intensity": 17, "raman_active": false, "kinetic_energy": "O 71%, Nb 29%"}, {"frequency_cm-1": 522, "symmetry": "Ag", "relative_intensity": null, "raman_active": true, "kinetic_energy": "O 79%, Nb 21%", "motion": "stretches Nb–O"}, {"frequency_cm-1": 548, "symmetry": "Au (∥ b)", "relative_intensity": 0, "raman_active": false, "kinetic_energy": "O 97%", "motion": "stretches Nb–O"}, {"frequency_cm-1": 549, "symmetry": "Bg", "relative_intensity": null, "raman_active": true, "kinetic_energy": "O 97%", "motion": "stretches Nb–O"}, {"frequency_cm-1": 567, "symmetry": "Ag", "relative_intensity": null, "raman_active": true, "kinetic_energy": "O 91%", "motion": "stretches Nb–O"}, {"frequency_cm-1": 571, "symmetry": "Bu (⊥ b)", "relative_intensity": 81, "raman_active": false, "kinetic_energy": "O 89%", "motion": "stretches Nb–O"}, {"frequency_cm-1": 613, "symmetry": "Au (∥ b)", "relative_intensity": 0, "raman_active": false, "kinetic_energy": "O 99%", "motion": "stretches Nb–O"}, {"frequency_cm-1": 622, "symmetry": "Bg", "relative_intensity": null, "raman_active": true, "kinetic_energy": "O 99%", "motion": "stretches Nb–O"}, {"frequency_cm-1": 634, "symmetry": "Bu (⊥ b)", "relative_intensity": 12, "raman_active": false, "kinetic_energy": "O 88%", "motion": "stretches Nb–O"}, {"frequency_cm-1": 641, "symmetry": "Au (∥ b)", "relative_intensity": 0, "raman_active": false, "kinetic_energy": "O 98%", "motion": "stretches Nb–O"}, {"frequency_cm-1": 643, "symmetry": "Bg", "relative_intensity": null, "raman_active": true, "kinetic_energy": "O 98%", "motion": "stretches Nb–O"}, {"frequency_cm-1": 650, "symmetry": "Ag", "relative_intensity": null, "raman_active": true, "kinetic_energy": "O 88%", "motion": "stretches Nb–O"}, {"frequency_cm-1": 685, "symmetry": "Bu (⊥ b)", "relative_intensity": 5, "raman_active": false, "kinetic_energy": "O 85%", "motion": "stretches Nb–O"}, {"frequency_cm-1": 686, "symmetry": "Ag", "relative_intensity": null, "raman_active": true, "kinetic_energy": "O 86%", "motion": "stretches Nb–O"}, {"frequency_cm-1": 746, "symmetry": "Bu (⊥ b)", "relative_intensity": 50, "raman_active": false, "kinetic_energy": "O 91%", "motion": "stretches Nb–O"}, {"frequency_cm-1": 771, "symmetry": "Ag", "relative_intensity": null, "raman_active": true, "kinetic_energy": "O 85%", "motion": "stretches Nb–O"}, {"frequency_cm-1": 783, "symmetry": "Bu (⊥ b)", "relative_intensity": 65, "raman_active": false, "kinetic_energy": "O 90%", "motion": "stretches Nb–O"}, {"frequency_cm-1": 818, "symmetry": "Bu (⊥ b)", "relative_intensity": 90, "raman_active": false, "kinetic_energy": "O 95%", "motion": "stretches Nb–O"}, {"frequency_cm-1": 838, "symmetry": "Ag", "relative_intensity": null, "raman_active": true, "kinetic_energy": "O 94%", "motion": "stretches Nb–O"}, {"frequency_cm-1": 891, "symmetry": "Bu (⊥ b)", "relative_intensity": 4, "raman_active": false, "kinetic_energy": "O 94%", "motion": "stretches Nb–O"}, {"frequency_cm-1": 904, "symmetry": "Ag", "relative_intensity": null, "raman_active": true, "kinetic_energy": "O 93%", "motion": "stretches Nb–O"}, {"frequency_cm-1": 926, "symmetry": "Ag", "relative_intensity": null, "raman_active": true, "kinetic_energy": "O 94%", "motion": "stretches Nb–O"}, {"frequency_cm-1": 987, "symmetry": "Bu (⊥ b)", "relative_intensity": 0, "raman_active": false, "kinetic_energy": "O 90%", "motion": "stretches Nb–O"}, {"frequency_cm-1": 996, "symmetry": "Ag", "relative_intensity": null, "raman_active": true, "kinetic_energy": "O 91%", "motion": "stretches Nb–O"}, {"frequency_cm-1": 998, "symmetry": "Ag", "relative_intensity": null, "raman_active": true, "kinetic_energy": "O 91%", "motion": "stretches Nb–O"}, {"frequency_cm-1": 1001, "symmetry": "Bu (⊥ b)", "relative_intensity": 0, "raman_active": false, "kinetic_energy": "O 92%", "motion": "stretches Nb–O"}, {"frequency_cm-1": 1008, "symmetry": "Bu (⊥ b)", "relative_intensity": 0, "raman_active": false, "kinetic_energy": "O 91%", "motion": "stretches Nb–O"}, {"frequency_cm-1": 1012, "symmetry": "Ag", "relative_intensity": null, "raman_active": true, "kinetic_energy": "O 91%", "motion": "stretches Nb–O"}]}}, "structure": {"cell": {"a": 22.475, "b": 3.811, "c": 15.458, "beta": 91.85}, "sites": [["Li", "2a", 0, 0, 0], ["Nb", "2d", 0, 0.5, 0.5], ["Nb", "4i", 0.2081, 0, 0.1255], ["Nb", "4i", 0.2754, 0, 0.363], ["Nb", "4i", 0.3448, 0, 0.5957], ["Nb", "4i", 0.3644, 0, 0.0314], ["Nb", "4i", 0.4137, 0, 0.8248], ["Nb", "4i", 0.4295, 0, 0.2714], ["O", "2c", 0, 0, 0.5], ["O", "4i", 0.0709, 0, 0.7467], ["O", "4i", 0.1093, 0, 0.1622], ["O", "4i", 0.152, 0, 0.9969], ["O", "4i", 0.1795, 0, 0.3998], ["O", "4i", 0.2326, 0, 0.2355], ["O", "4i", 0.2493, 0, 0.6375], ["O", "4i", 0.2779, 0, 0.0692], ["O", "4i", 0.3048, 0, 0.4738], ["O", "4i", 0.3188, 0, 0.8892], ["O", "4i", 0.3465, 0, 0.3055], ["O", "4i", 0.3717, 0, 0.7136], ["O", "4i", 0.4006, 0, 0.1341], ["O", "4i", 0.4179, 0, 0.5486], ["O", "4i", 0.4335, 0, 0.9564], ["O", "4i", 0.4652, 0, 0.3801], ["O", "4i", 0.4885, 0, 0.7907]], "relaxed_in": "r²SCAN", "starting_structure": "a calculated one from the Materials Project"}, "ground_state": {"method": "r²SCAN", "program": "dft", "energy_above_hull_meV_per_atom": 22, "magnetic_order": "none"}, "notes_on_the_results": {"notes": ["The second strongest line, at 818 cm⁻¹, is 90% as strong as the strongest, so a small error could make them change places. No line or strength counts as a value, since the structure is unstable.", "The Born charges, as means over directions and each element's atoms, are 1.34 for Li, 7.22 for Nb and −2.88 for O. A line's dipole needn't follow from the mean Born charges, since their principal values run from 0.88 to 1.87 for Li, from 4.84 to 11.09 for Nb and from −8.72 to −0.70 for O.", "An imaginary frequency means that in r²SCAN the crystal would distort along that vibration. Moving the atoms along the vibration at 244i cm⁻¹ would lower the space group to C2."]}, "run_times": {"this_property": ["r²SCAN DFPT Γ-point phonons, permittivity and Born charges with their ground state (47 atoms, 40 k-points, further k-points of its own for the field's response): 14 min on 16 vCPUs (Intel Xeon)."]}}